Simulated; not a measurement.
{"formula": "GdAg2", "space_group": "I4/mmm", "property": "relaxed structure and ground state", "method": {"name": "BEEF-vdW", "program": "VASP 6.6.1", "in_general": "The crystal is relaxed with density functional theory in VASP, a plane-wave PAW code, using BEEF-vdW, a nonlocal van der Waals functional that was trained on molecules, solids and surfaces, with spin. DFT starts from a learned potential's guess (PET-MAD or PET-OMat) where that lies near the starting structure, and from the starting structure too where the guess goes far. A few collinear magnetic orders are tried wherever a moment survives, and the relaxation keeps the starting symmetry unless such an order lowers it. All this is at 0 K, for perfectly ordered crystals, without zero-point energy, spin–orbit coupling or a Hubbard U. VASP gives the energies, forces and stresses, and our own optimiser moves the atoms and the cell, with the stress corrected for the finite cutoff."}, "structure": {"cell": {"a": 3.827, "c": 9.529}, "sites": [["Gd", "2a", 0, 0, 0], ["Ag", "4e", 0, 0, 0.3294]], "relaxed_in": "BEEF-vdW", "starting_structure": "a measured one from the Crystallography Open Database", "before_relaxation": {"space_group": "I4/mmm", "cell": {"a": 3.743, "c": 9.352}, "sites": [["Gd", "2a", 0, 0, 0], ["Ag", "4e", 0, 0, 0.327]]}}, "values": {"volume_Å3_per_atom": 23.26, "density_g_per_cm3": 8.88, "formation_energy_eV_per_atom": -0.283, "band_gap_eV": 0.0, "magnetic_order": "antiferromagnetic", "net_spin_moment_μB_per_formula_unit": 0.0, "largest_atomic_spin_moment_μB": 6.97}, "measured": ["Measured at an unlisted temperature: a = 3.743 Å and c = 9.352 Å (Gignoux et al., Journal of Magnetism and Magnetic Materials, 1991; COD 1509804). The relaxed volume is 6.5% larger. In the measured cell, the relaxed fractional coordinates put every atom within 0.03 Å of its measured place."], "notes_on_the_results": {"notes": ["Relaxed GdAg₂: space group I4/mmm, 3 atoms in the primitive cell, 23.26 Å³ per atom, 8.88 g/cm³", "Neighbours: Gd has 10 Ag (2 at 3.14 and 8 at 3.16 Å). Ag has 5 Ag (4 at 3.10 and 1 at 3.25 Å) and 5 Gd (1 at 3.14 and 4 at 3.16 Å). The shortest Gd–Gd distance is 3.83 Å.", "Formation energy: −0.283 eV per atom, from hcp Gd (space group P6_3/mmc, antiferromagnetic in BEEF-vdW, unlike the real metal) and fcc Ag (space group Fm-3m).", "Magnetism: antiferromagnetic, with no net moment. Spins are opposed in all of the Gd–Gd pairs at 3.83 Å and in none at 5.41 Å. The spins form alternating (110) layers, 2.7 Å apart. The moments within atomic spheres, whose radii are about 0.4 of each atom's shortest bond and so grow with it, are Gd ±6.97 μB.", "This is the lowest state found from four collinear starts. On the structure relaxed from parallel spins, rougher runs with fewer k-points give the states these energies in meV per Gd, by the share of Gd–Gd pairs that are opposed: this order (all at 3.83 Å and half at 5.48 Å), −6.3; half at 3.83 Å and half at 5.48 Å, −3.5; parallel, 0; none at 3.83 Å and all at 5.48 Å, +1.7. With each relaxed and with the full k-points, this state lies 7.7 meV per Gd below parallel spins.", "Band gap (BEEF-vdW): none, so it is a metal. The density of states at the Fermi level, averaged over about 0.1 eV, is 0.67 per eV per atom."]}, "run_times": {"this_calculation": ["VASP, BEEF-vdW single point, 8 runs (spin-polarised): from 27 s (3 atoms, 75 k-points, light settings) to 12 min (6 atoms, 800 k-points) on 16 vCPUs, summing to 23 min.", "The learned potential PET-OMat, finite-difference Hessian to precondition DFT's relaxation, 4 runs: from 7 s (3 atoms) to 10 s (6 atoms) on 4 vCPUs (Intel Xeon), summing to 32 s.", "VASP, BEEF-vdW relaxation, 4 runs (spin-polarised, 3 steps): from 5.3 min (3 atoms, 288 k-points) to 28 min (6 atoms, 800 k-points) on 16 vCPUs (AMD EPYC), summing to 52 min.", "VASP, BEEF-vdW single point with band energies (6 atoms, 800 k-points, bands at 166 k-points, spin-polarised): 25 min on 16 vCPUs (AMD EPYC).", "Together these used 27 vCPU-hours."]}}